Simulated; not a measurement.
{"formula": "MgHf2Pd2", "space_group": "P4/mbm", "property": "Bader charges", "method": {"name": "r²SCAN, with Bader's analysis of the density", "program": "our DFT code", "known_error": "In our tests on over 100 crystals, our DFT code's and VASP's mean charges of an element differed by 0.01 e in the median, and by about 0.3 e at most, in perchlorates, where our DFT code's match a calculation with all the electrons."}, "notes": ["A Bader charge is not an oxidation state: in a salt it's usually smaller, and in an alloy it also counts how the atoms share the space.", "Our own script averages the atoms' charges, and gives any maximum of the density on a bond between two like atoms of a non-metal or metalloid to those atoms.", "Electrons between the atoms, as in an electride, count as an atom's unless the density has a maximum there.", "The values leave out spin–orbit coupling."], "structure": {"cell": {"a": 7.593, "c": 3.284}, "sites": [["Mg", "2a", 0, 0, 0], ["Hf", "4h", 0.1657, 0.6657, 0.5], ["Pd", "4g", 0.3694, 0.8694, 0]], "relaxed_in": "r²SCAN", "starting_structure": "a calculated one from the Alexandria database"}, "values": {"mean_charges_e": {"Mg": 1.44, "Hf": 1.43, "Pd": -2.15}, "mean_basin_volumes_Å3": {"Mg": 7.4, "Hf": 16.4, "Pd": 27.2}}, "ground_state": {"method": "r²SCAN", "program": "our DFT code", "energy_above_hull_meV_per_atom": 36, "magnetic_order": "none"}, "run_times": {"this_property": ["Our DFT code, r²SCAN single point with Bader charges (10 atoms, 450 k-points): 62 s on 4 vCPUs (Intel Xeon)."]}}